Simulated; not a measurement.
{"formula": "HoAl3C3", "space_group": "P6_3/mmc", "property": "electric field gradients and quadrupole couplings", "method": {"name": "r²SCAN", "program": "our DFT code", "known_error": "In our tests on 74 crystals, 83 quadrupole couplings of various elements lay typically 10% from the measured ones, and within 25% four times in five, though small ones can be far off."}, "notes": ["The gradients are for atoms at rest. Vzz is the tensor's principal value of largest size. A coupling is the size of eQVzz/h, for the isotope's tabulated quadrupole moment Q (Stone, IAEA, INDC(NDS)-0833, 2021). A site's number counts its element's sites in the structure's order.", "Any hyperfine field from the 4f moments of Ho is left out.", "The remaining notes are on the crystal's structure and ground state.", "Ho is calculated as trivalent, with its 4f electrons held in the core, so their moment and levels are left out. Its PAW file is pslibrary's, regenerated with an added f projector that was set by agreement with VASP."], "caution": "The crystal's structure or ground state is in some doubt; see the notes after the results.", "values": {"sites": {"Ho": {"Vzz_1e21_V_per_m2": null}, "Al1": {"Vzz_1e21_V_per_m2": 6.67, "asymmetry": 0.0, "Vzz_axis": "along c", "isotope": "27Al", "quadrupole_coupling_size_MHz": 23.6, "highest_NQR_line_MHz": 7.09}, "Al2": {"Vzz_1e21_V_per_m2": -0.78, "asymmetry": 0.0, "Vzz_axis": "along c (towards a neighbouring C)", "isotope": "27Al", "quadrupole_coupling_size_MHz": 2.75, "highest_NQR_line_MHz": 0.824}, "C1": {"Vzz_1e21_V_per_m2": 0.72, "asymmetry": 0.0}, "C2": {"Vzz_1e21_V_per_m2": 0.069, "asymmetry": 0.0}}}, "structure": {"cell": {"a": 3.412, "c": 17.218}, "sites": [["Ho", "2a", 0, 0, 0], ["Al", "2c", "1/3", "2/3", 0.25], ["Al", "4f", "1/3", "2/3", 0.6337], ["C", "2d", "1/3", "2/3", 0.75], ["C", "4f", "1/3", "2/3", 0.0926]], "relaxed_in": "r²SCAN", "starting_structure": "a calculated one from the Materials Project"}, "ground_state": {"method": "r²SCAN", "program": "our DFT code", "energy_above_hull_meV_per_atom": 0, "magnetic_order_without_4f_moments": "none"}, "notes_on_the_results": {"notes": ["In 10²¹ V/m², Vzz comes out as −4.55 (asymmetry 0.00) at Ho. That isn't given as a value, since the 4f electrons are frozen as a round shell, which leaves out their own gradient.", "By Löwdin's projections, Al1's p orbital along the axis of Vzz holds 0.43 electrons, and the two across it 0.52 each on average; Al2's p orbital along the axis of Vzz holds 0.56 electrons, and the two across it 0.54 each on average. These counts move charge from anions to cations, so they compare only between sites with like neighbours, and to about 0.03 electron. In our tests an imbalance of under 0.2 electron followed the gradient poorly.", "The remaining notes are on the crystal's structure and ground state.", "In r²SCAN, a gap as narrow as this crystal's is often half the real one, or less."]}, "run_times": {"this_property": ["Our DFT code, r²SCAN single point with electric field gradients (14 atoms, 363 k-points): 7 s on 4 vCPUs (AMD EPYC).", "Our DFT code, r²SCAN single point (14 atoms, 363 k-points): 10 s on 4 vCPUs (AMD EPYC).", "Together these used 68 vCPU-seconds."]}}